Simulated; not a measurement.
{"formula": "MgCr3O9", "space_group": "Cc", "property": "effective masses", "method": {"name": "r²SCAN+U without spin–orbit coupling or phonons, as the bare bands' conductivity masses, averaged over each edge's carriers at 300 K", "program": "The DFT code and BoltzTraP2 26.3.1"}, "notes": ["A carrier's mass is the harmonic mean over directions.", "The distance to the next band is the least at one k-point, among the states within 0.1 eV of the edge.", "The moments are held in their order, which a real crystal may have lost at 300 K. Another order, even of nearly the same energy, can halve or double a heavy mass.", "Values are capped at 50 mₑ. A heavier mass is only rough, and the interpolation's noise can make it far too light.", "These masses can depend strongly on the U, and with the same U two codes differed by a quarter in one of our tests. Real carriers in such a crystal may hop as small polarons, which are left out.", "Coordinates of k are in the reciprocal axes of the conventional cell.", "The remaining notes are on the crystal's structure and ground state.", "r²SCAN+U can choose the wrong magnetic order, or give one to a crystal that really has none."], "caution": "Some of these results are doubtful; see the notes after them.", "values": {"electron_mass_mₑ": 8.7, "electron_masses_by_direction_mₑ": {"along a": 4.6, "along b": 8.3, "normal to the ab plane": "over 50"}, "electron_density_of_states_mass_mₑ": 7.6, "effective_density_of_conduction_states_at_300_K_per_cm3": 5.3e+20, "conduction_bottom_at": "Γ", "distance_to_the_next_conduction_band_of_its_spin_eV": 0.21, "hole_mass_mₑ": "over 50", "hole_masses_by_direction_mₑ": {"at 8° from the normal to the ab plane": 38, "along b": "over 50", "at 8° from a": "over 50"}, "hole_density_of_states_mass_mₑ": 17, "effective_density_of_valence_states_at_300_K_per_cm3": 1.7e+21, "valence_top_at": "zone-boundary point k = (0, 0, 0.5)", "distance_to_the_next_valence_band_of_its_spin_eV": 0.05}, "structure": {"cell": {"a": 14.083, "b": 6.936, "c": 10.163, "beta": 126.91}, "sites": [["Mg", "4a", 0, 0.2337, 0], ["Cr", "4a", 0.1297, 0.4167, 0.8209], ["Cr", "4a", 0.2606, 0.0494, 0.7687], ["Cr", "4a", 0.3686, 0.3981, 0.6799], ["O", "4a", 0.0296, 0.342, 0.8394], ["O", "4a", 0.0873, 0.4638, 0.1574], ["O", "4a", 0.1438, 0.0447, 0.1061], ["O", "4a", 0.2301, 0.4429, 0.4925], ["O", "4a", 0.2238, 0.2151, 0.8529], ["O", "4a", 0.3397, 0.1154, 0.4012], ["O", "4a", 0.3443, 0.1567, 0.7219], ["O", "4a", 0.3878, 0.4639, 0.3212], ["O", "4a", 0.4733, 0.3916, 0.659]], "relaxed_in": "r²SCAN+U (U = 1 eV on Cr)", "starting_structure": "a calculated one from the Alexandria database"}, "ground_state": {"method": "r²SCAN+U", "program": "dft", "energy_above_hull_meV_per_atom": 113, "magnetic_order": "antiferromagnetic"}, "notes_on_the_results": {"notes": ["Electrons, whose edge lies at Γ: 4.64 mₑ along a, 8.32 along b and 110 normal to the ab plane, with a harmonic mean of 8.70. Their density-of-states mass, with all bands and valleys, is 7.63 mₑ. At the edge's own wavevector, the next band of its spin lies 0.29 eV higher. Among the states within 0.1 eV of the edge, that vertical distance falls to about 0.21 eV.", "Holes, whose edge lies at the zone-boundary point k = (0, 0, 0.5): 38.0 mₑ at 8° from the normal to the ab plane, 56 along b and 220 at 8° from a, with a harmonic mean of 61. Their density-of-states mass, with all bands and valleys, is 16.7 mₑ. At the edge's own wavevector, the next band of its spin lies 0.19 eV lower. Among the states within 0.1 eV of the edge, that vertical distance falls to about 0.05 eV.", "The gap of these bands, 0.89 eV, is well under HSE06's, 2.26, but HSE06 can overstate the gaps of such compounds, so either may be the nearer.", "The remaining notes are on the crystal's structure and ground state.", "In our tests on oxides of tetravalent or pentavalent Cr, so narrow a gap in r²SCAN with a U was typically a quarter of HSE06's. So it may be several times too narrow, though the only one that we could set against measurement was too wide."], "on_the_method": {"known_error": "We have no test on magnets or on bands as narrow as its electrons' and holes', whose masses depend strongly on the functional and the U, and whose real carriers often hop as small polarons."}}, "run_times": {"this_property": ["r²SCAN+U single point with band energies, 4 runs (26 atoms, 108 k-points, spin-polarised): from 79 s (bands at 73 k-points) to 3.4 min (bands at 320 k-points) on 16 vCPUs (AMD EPYC), summing to 10 min.", "BoltzTraP2, band interpolation and Boltzmann transport (26 atoms, 12 bands, 291 irreducible k-points): 4 s on 4 vCPUs (AMD EPYC).", "Together these used 2.7 vCPU-hours."]}}